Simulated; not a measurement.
{"material": "amorphous SiO₂/largely crystalline HfO₂ with an oxide layer of 50% C and 50% Sr", "family": "dipole layers between amorphous silica and largely crystalline hafnia", "design": {"dopant": "C", "codopant": "Sr", "share": 50}, "added_cations_1e14_per_cm2": {"C": 3.63, "Sr": 3.63}, "method": "Learned potentials made this structure. NEP89 quenched the two films, and PET-MAD relaxed them, and then, with every mass set to 25 u, melted the middle of the stack at 5000 K, held it at 3200 K for 4.5 ps, cooled it to 1400 K in 9 ps and then to 100 K, and relaxed it. r²SCAN at 500 eV (PAW, Γ point, dipole correction) then relaxed it for up to 12 steps, towards 0.12 eV/Å. Atoms tagged 0 stayed where the potentials put them, and those tagged 2 moved as one body. The undoped stacks' and crystalline oxides' values were calculated beforehand in the DFT code, with the same PAW files. A threshold shift is the vacuum step of a blank, which is the same stack with a layer of HfO₂, less this stack's. In trials with C alone, no chain of bonds joined the silica to the hafnia in 12 of 16 cells. The shift of such a cell is that of two separate faces with the oxide between them, and not of a bonded gate stack. About half of the carbon was free CO₂.", "check_against_measurements": "This method missed its check: for six elements, differences between mean shifts were 0.32 V off, where 0.25 was allowed and predicting no change gives 0.44. That supports a large change's direction, and not its size. The other quantities are unchecked. No measured shift was compared for C. Measured with Sr alone, in other stacks: the most negative of five caps of unknown dose (Kirsch et al., Applied Physics Letters, 2008), whose shifts were 0.25 to 0.6 V in size (Sivasubramani et al., VLSI Symposium 2007).", "limits": "There is no silicon channel, gate metal or fixed charge, and the layer was put at the interface by hand. The potentials have no explicit long-range electrostatics. PET-MAD's energies favour large dipoles more than r²SCAN's do, so it probably exaggerates differences between layers. The slab's free faces can set its gap. The melt's height is fixed by an assumed volume for each oxide, which the added thickness mostly repeats.", "note": "This is one small glass. Its step scatters from glass to glass by 0.6 to 1.2 V, depending on the layer, so only the mean of many is a prediction. A state's shares are as the DFT code divides it among the atoms, and another division would give other shares.", "zero_of_the_shifts": "The blank only adds HfO₂ to HfO₂, which should shift nothing, yet its vacuum step lies 0.26 ± 0.05 V from that of the stack with no layer, for an unknown cause. So the zero of these shifts is unsure by about that much, and those from the blank were mostly more negative than the measured ones.", "threshold_shift_of_all_cells_V": {"mean": -0.908, "standard_error": 0.102, "cells": 125, "mean_from_the_stack_with_no_layer": -0.639}, "r2SCAN": {"vacuum_step_hafnia_less_silica_eV": -1.006, "slab_gap_eV": 3.62, "highest_filled_state_shares": {"O": 0.95, "Si": 0.03, "Hf": 0.01, "Sr": 0.01, "C": 0.0}, "lowest_empty_state_shares": {"O": 0.4, "Si": 0.0, "Hf": 0.6, "Sr": 0.0, "C": 0.0}, "threshold_shift_V": 0.272, "largest_force_left_eV_per_angstrom": 0.638, "dopants": {"C": {"effective_coordination_number": 2.45, "oxygen_bond_angstrom": 1.223, "share_of_its_oxygens_on_Si": 0.0, "share_of_its_oxygens_on_Hf": 0.3}, "Sr": {"effective_coordination_number": 5.47, "oxygen_bond_angstrom": 2.531, "share_of_its_oxygens_on_Si": 0.4, "share_of_its_oxygens_on_Hf": 0.35}}, "Si_O_Si_bridges": 44, "oxygens_on_one_Si": 7, "O_O_bonds": 0}, "structure_from_the_learned_potentials": {"cell_angstrom": [10.5, 10.5, 30.0], "elements": "O O Si O O O O O O O Si O O O Si Si O O Si Si O O Si Si O O Si O Si Si O Si Si Si Si Si O Si Si O Si O Si O O O O O Si O O O O O O Si O O O O O O O Si O O Si O O O O O O Hf Hf Hf O O O Hf O O O O O Hf O O O Hf Hf Hf O O O Hf O O O O O Hf O O O O O O O Hf O O O O Hf O Hf O O Hf Hf O O O Hf O O O O O Hf O Hf Hf Hf Hf O Hf O O O Hf O Hf Sr O Sr O C O O O O O Sr O C O O O O C C Sr", "tags": "10100010110100101111011010000011100011111111101011110000100000100001011122112221211122111112122221211212212122121111121221112222222111121112222111111111111111111111", "positions_angstrom": [[8.444, 8.906, 10.158], [10.096, 2.97, 6.241], [1.072, 9.644, 11.532], [10.276, 7.886, 8.364], [8.275, 9.634, 7.721], [0.673, 5.413, 7.482], [9.488, 1.74, 14.238], [6.567, 9.819, 5.576], [1.062, 6.216, 9.925], [0.737, 0.239, 12.68], [7.968, 6.648, 6.59], [6.042, 5.993, 13.016], [10.433, 0.871, 7.785], [6.603, 4.826, 8.582], [6.341, 7.248, 12.046], [10.237, 1.318, 6.23], [4.362, 4.091, 13.082], [9.892, 9.696, 14.844], [10.096, 9.64, 16.481], [2.319, 5.495, 10.676], [8.426, 7.992, 5.734], [3.219, 2.46, 11.359], [5.936, 4.354, 12.699], [3.906, 7.888, 8.14], [3.414, 6.609, 11.066], [9.047, 0.356, 5.606], [1.273, 0.52, 8.616], [5.052, 3.951, 6.76], [8.095, 9.594, 6.108], [8.754, 8.41, 8.672], [5.999, 4.218, 11.055], [3.778, 8.183, 11.12], [3.077, 2.778, 9.77], [2.573, 0.771, 6.076], [4.541, 2.48, 7.211], [5.128, 10.182, 6.241], [2.567, 9.04, 11.756], [9.857, 0.32, 13.643], [8.831, 8.89, 11.743], [7.77, 7.882, 12.446], [6.815, 5.227, 10.113], [5.11, 8.332, 12.054], [2.914, 3.44, 12.647], [2.863, 4.388, 9.627], [2.005, 4.745, 12.071], [2.347, 10.496, 7.512], [6.999, 3.47, 13.405], [4.578, 6.407, 7.991], [9.486, 3.945, 10.216], [8.413, 5.093, 10.452], [6.409, 6.737, 10.498], [10.26, 3.341, 11.373], [7.896, 7.128, 8.159], [5.435, 1.147, 6.923], [3.135, 2.264, 6.415], [9.962, 4.317, 7.203], [8.715, 10.285, 12.542], [4.354, 2.448, 8.817], [2.32, 7.533, 7.901], [6.473, 6.124, 6.233], [8.878, 5.3, 6.48], [1.109, 0.936, 5.396], [4.067, 8.606, 9.584], [0.96, 6.769, 8.376], [9.624, 3.639, 8.65], [4.681, 8.892, 7.126], [5.628, 5.337, 7.383], [1.826, 1.949, 9.179], [3.78, 10.468, 5.317], [10.422, 8.48, 11.724], [2.183, 3.054, 13.969], [1.013, 10.117, 9.943], [5.783, 5.679, 22.673], [7.038, 2.177, 24.254], [8.622, 4.096, 19.322], [5.586, 2.106, 20.551], [8.506, 5.681, 22.859], [5.783, 2.178, 22.672], [5.746, 0.428, 24.629], [0.767, 5.715, 20.532], [5.744, 7.434, 24.628], [9.381, 2.172, 19.183], [9.85, 4.101, 20.953], [8.062, 4.165, 17.359], [0.491, 3.93, 24.62], [9.622, 7.429, 23.147], [8.543, 5.087, 15.413], [1.998, 7.616, 20.353], [3.507, 3.634, 17.003], [3.146, 3.844, 19.16], [8.672, 0.205, 19.186], [7.04, 9.176, 24.254], [4.632, 5.601, 18.967], [3.258, 2.18, 22.868], [5.786, 9.174, 22.67], [9.62, 3.929, 23.146], [0.492, 0.429, 24.621], [2.022, 5.618, 18.804], [8.508, 9.178, 22.86], [9.914, 7.319, 20.981], [0.974, 10.222, 16.964], [4.37, 7.432, 23.158], [10.056, 5.733, 18.755], [8.187, 7.427, 24.677], [2.932, 3.929, 24.68], [9.77, 0.38, 21.022], [5.744, 3.932, 24.629], [1.732, 0.407, 20.248], [8.185, 3.929, 24.672], [1.782, 9.178, 24.254], [6.94, 3.627, 20.234], [0.49, 7.429, 24.621], [2.689, 7.478, 17.188], [10.0, 7.977, 16.936], [3.49, 7.291, 18.993], [1.124, 5.499, 15.615], [0.677, 2.167, 20.396], [0.534, 5.673, 22.664], [7.413, 8.778, 19.454], [1.784, 5.677, 24.253], [7.039, 5.679, 24.254], [1.628, 2.604, 18.722], [4.601, 0.385, 21.119], [4.404, 9.091, 18.911], [9.621, 0.43, 23.148], [3.255, 9.182, 22.868], [2.931, 0.43, 24.683], [3.256, 5.681, 22.867], [0.53, 2.177, 22.666], [8.187, 0.428, 24.675], [4.372, 0.43, 23.159], [4.537, 3.965, 21.043], [8.752, 7.426, 18.808], [0.759, 9.248, 20.636], [5.68, 9.327, 20.395], [4.372, 3.932, 23.157], [7.894, 6.398, 17.127], [0.947, 6.53, 17.156], [4.924, 7.398, 20.912], [0.532, 9.174, 22.666], [8.504, 2.178, 22.86], [1.784, 2.179, 24.252], [2.93, 7.429, 24.681], [5.861, 5.514, 20.548], [10.404, 3.936, 13.884], [7.696, 1.822, 9.764], [3.496, 5.335, 15.144], [4.364, 2.259, 19.089], [7.701, 1.939, 8.608], [6.842, 0.668, 19.882], [7.719, 2.11, 7.466], [7.655, 5.991, 19.818], [1.857, 3.952, 20.808], [5.876, 9.964, 14.76], [7.318, 2.336, 15.379], [4.72, 7.969, 14.963], [5.3, 8.967, 14.85], [5.426, 3.973, 15.953], [9.973, 9.1, 19.162], [4.828, 1.886, 16.436], [8.779, 10.395, 17.199], [4.618, 3.132, 16.472], [8.172, 5.259, 16.579], [2.916, 0.656, 17.785]]}, "structure_after_r2SCAN": {"cell_angstrom": [10.5, 10.5, 30.0], "elements": "O O Si O O O O O O O Si O O O Si Si O O Si Si O O Si Si O O Si O Si Si O Si Si Si Si Si O Si Si O Si O Si O O O O O Si O O O O O O Si O O O O O O O Si O O Si O O O O O O Hf Hf Hf O O O Hf O O O O O Hf O O O Hf Hf Hf O O O Hf O O O O O Hf O O O O O O O Hf O O O O Hf O Hf O O Hf Hf O O O Hf O O O O O Hf O Hf Hf Hf Hf O Hf O O O Hf O Hf Sr O Sr O C O O O O O Sr O C O O O O C C Sr", "tags": "10100010110100101111011010000011100011111111101011110000100000100001011122112221211122111112122221211212212122121111121221112222222111121112222111111111111111111111", "positions_angstrom": [[8.425, 8.903, 10.152], [10.096, 2.97, 6.241], [1.087, 9.583, 11.442], [10.276, 7.886, 8.364], [8.275, 9.634, 7.721], [0.673, 5.413, 7.482], [9.595, 1.779, 14.085], [6.567, 9.819, 5.576], [1.109, 6.253, 9.935], [0.79, 0.289, 12.461], [7.968, 6.648, 6.59], [6.023, 5.952, 13.01], [10.433, 0.871, 7.785], [6.603, 4.826, 8.582], [6.361, 7.226, 12.058], [10.237, 1.318, 6.23], [4.385, 4.012, 13.191], [10.099, 9.692, 14.571], [10.364, 9.666, 16.186], [2.328, 5.456, 10.676], [8.426, 7.992, 5.734], [3.345, 2.456, 11.328], [5.909, 4.296, 12.655], [3.906, 7.888, 8.14], [3.471, 6.545, 11.029], [9.047, 0.356, 5.606], [1.273, 0.52, 8.616], [5.052, 3.951, 6.76], [8.095, 9.594, 6.108], [8.754, 8.41, 8.672], [5.814, 4.249, 11.006], [3.798, 8.123, 11.104], [3.083, 2.768, 9.772], [2.573, 0.771, 6.076], [4.541, 2.48, 7.211], [5.128, 10.182, 6.241], [2.557, 8.949, 11.711], [9.959, 0.383, 13.455], [8.838, 8.889, 11.73], [7.766, 7.911, 12.473], [6.777, 5.187, 10.13], [5.102, 8.276, 12.077], [2.967, 3.345, 12.662], [2.811, 4.359, 9.592], [2.099, 4.701, 12.089], [2.347, 10.496, 7.512], [7.071, 3.419, 13.184], [4.578, 6.407, 7.991], [9.387, 3.745, 10.244], [8.331, 4.908, 10.525], [6.478, 6.722, 10.516], [10.385, 3.314, 11.304], [7.896, 7.128, 8.159], [5.435, 1.147, 6.923], [3.135, 2.264, 6.415], [9.962, 4.317, 7.203], [8.75, 10.333, 12.429], [4.354, 2.448, 8.817], [2.32, 7.533, 7.901], [6.473, 6.124, 6.233], [8.878, 5.3, 6.48], [1.109, 0.936, 5.396], [4.108, 8.587, 9.586], [0.96, 6.769, 8.376], [9.624, 3.639, 8.65], [4.681, 8.892, 7.126], [5.628, 5.337, 7.383], [1.827, 1.918, 9.216], [3.78, 10.468, 5.317], [10.418, 8.452, 11.698], [2.141, 2.72, 13.816], [1.022, 10.02, 9.856], [6.067, 5.771, 22.26], [7.322, 2.269, 23.842], [8.895, 4.187, 18.924], [5.83, 2.192, 20.122], [8.79, 5.773, 22.447], [6.068, 2.269, 22.26], [6.03, 0.52, 24.217], [1.053, 5.803, 20.14], [6.028, 7.526, 24.216], [9.644, 2.269, 18.779], [10.132, 4.181, 20.55], [8.406, 4.306, 16.94], [0.775, 4.021, 24.208], [9.906, 7.521, 22.735], [8.766, 5.369, 15.035], [2.276, 7.736, 19.94], [3.762, 3.845, 16.614], [3.427, 3.954, 18.768], [8.939, 0.302, 18.833], [7.324, 9.268, 23.842], [4.931, 5.708, 18.557], [3.542, 2.272, 22.456], [6.071, 9.266, 22.258], [9.905, 4.021, 22.734], [0.776, 0.52, 24.209], [2.319, 5.725, 18.438], [8.792, 9.27, 22.448], [10.182, 7.388, 20.554], [1.262, 10.246, 16.608], [4.654, 7.524, 22.746], [10.349, 5.789, 18.373], [8.472, 7.519, 24.265], [3.217, 4.021, 24.268], [10.066, 0.497, 20.627], [6.029, 4.023, 24.217], [2.034, 0.55, 19.858], [8.47, 4.021, 24.26], [2.067, 9.27, 23.842], [7.185, 3.707, 19.772], [0.775, 7.521, 24.209], [3.044, 7.478, 16.747], [10.291, 8.02, 16.637], [3.794, 7.395, 18.605], [1.501, 5.6, 15.234], [0.949, 2.285, 19.985], [0.818, 5.765, 22.252], [7.717, 8.874, 19.125], [2.068, 5.769, 23.84], [7.324, 5.771, 23.841], [1.882, 2.742, 18.305], [4.868, 0.474, 20.707], [4.716, 9.172, 18.47], [9.905, 0.522, 22.736], [3.54, 9.274, 22.456], [3.216, 0.522, 24.271], [3.541, 5.773, 22.454], [0.815, 2.269, 22.254], [8.471, 0.52, 24.263], [4.656, 0.522, 22.747], [4.804, 4.053, 20.624], [9.072, 7.518, 18.53], [1.09, 9.392, 20.233], [5.95, 9.424, 19.982], [4.657, 4.024, 22.745], [8.118, 6.537, 16.848], [1.249, 6.581, 16.779], [5.179, 7.49, 20.499], [0.817, 9.266, 22.254], [8.788, 2.27, 22.448], [2.069, 2.271, 23.84], [3.214, 7.521, 24.269], [6.144, 5.595, 20.141], [10.599, 3.977, 13.728], [8.098, 2.16, 10.096], [3.988, 5.842, 14.971], [4.624, 2.351, 18.642], [7.87, 1.997, 8.944], [7.082, 0.764, 19.445], [7.663, 1.885, 7.821], [7.96, 6.064, 19.501], [2.145, 4.041, 20.42], [6.707, 10.168, 14.966], [7.526, 2.423, 15.211], [5.738, 8.074, 15.177], [6.235, 9.118, 15.07], [5.752, 4.256, 15.732], [10.27, 9.218, 18.811], [5.083, 2.139, 15.949], [9.058, 10.451, 16.877], [4.893, 3.386, 16.1], [8.429, 5.454, 16.221], [3.149, 0.905, 17.201]]}, "run_times": ["melt and quench of 2 cells with the learned potential PET-MAD, 64 runs (164 atoms): 3,120 to 6,365 s each on 4 vCPUs (AMD EPYC, Intel Xeon).", "r²SCAN relaxation, 126 runs (164 atoms): 110 to 1,113 s each on 16 vCPUs (AMD EPYC, Intel Xeon).", "HSE06 single point, 4 runs (164 atoms): 417 to 576 s each on 16 vCPUs (AMD EPYC)."]}